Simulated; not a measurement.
{"property": "core-level binding energies and their shifts (XPS)", "surface": "bare RuAl(110)", "species": "SiHMe3 (trimethylsilane), after a reaction on the surface. It is split into C2H6Si (bonded to the surface's Ru), H (bonded to the surface's Ru) and CH3 (bonded to the surface's Ru). Within the adsorbate 1 Si–H and 1 Si–C bonds opened.", "structure_from": "r²SCAN+rVV10 in our DFT code relaxed it, after a search with a learned potential. That search was for the whole adsorbate and met this product on the way, so other products may lie lower, and the barrier to it wasn't calculated. In that functional it lies at -2.50 eV from the clean slab and the free adsorbate.", "series": ["Core levels of the products of the adsorption of trimethylsilyl compounds, Me3SiX, on bare RuAl(110), changing the group X", "Core levels of the products of the adsorption of the methylsilanes on bare RuAl(110), changing the number of methyl groups", "Core levels of the products of the adsorption of SiHMe3 on bare silicides and aluminides, changing the compound"], "slab": "The slab was cut from the bulk crystal, with 4 atomic layers. The lowest 2 are held at the bulk's places. Here its cell has 32 Ru, 32 Al, Si, 10 H and 3 C in all, on 1.00 nm², which makes 1.00 of the added species per nm².", "definition": "A binding energy is the energy that takes one electron out of that atom's core shell, with the other electrons relaxed and the nuclei held, as in the main line of an X-ray photoelectron spectrum (XPS). It counts from the Fermi level. For a shift from a gas, the clean face's work function is added. A shift is this line less the other, so that a positive one is a higher binding energy. Its initial-state part is the change in the depth of the shell's Kohn–Sham level without a hole, and its final-state part is the rest, which is negative where the hole is better screened. Satellites, multiplets and vibrations are left out.", "method": "Plane-wave PAW DFT in VASP 6.6.1, in r²SCAN, RPBE and PBEsol, all on that one structure, with a cutoff of 450 eV, real-space projectors, Gaussian smearing of 0.15 eV, a Γ-centred 3×3 mesh, and the Coulomb kernel cut off across the vacuum. The PAW files are Ru, Al_GW, Si_GW, H and C. Each energy is the difference of two self-consistent total energies, with and without the hole (ΔSCF). The hole is spherical and has no spin, and the rest of the core is frozen. The runs have no spin. The electron goes to the Fermi level. Our own classical correction, for a charge and its mirror image with the calculated dipole, takes out the repulsion of the hole's periodic images. Charges are Bader's, from critic2, and count the hole's own. They're only a rough guide to a shift, since a hole makes its atom's basin swell, and the border between two atoms of one element moves easily. So a species' gain of Bader electrons overstates what the hole draws from the slab, most of all where its atom is bonded to the surface. A bond here is a distance within about 0.4 Å of the sum of two covalent radii. For H that is 0.3 Å, so a line's fragment may be named without an H that bridges to the surface.", "scale": "The calculation gives only differences, so each functional is made to match one measured line of each element, which no shift depends on: Si 2p3/2 at 107.1 eV in SiH4 gas (our estimate from the 107.3 eV that Ozaki et al., 2016 give for Si 2p, which we take for the doublet's centre); C 1s at 290.84 eV in CH4 gas (as given by Wang and Chong, 2025); Ru 3d5/2 at 280 eV from the Fermi level in ruthenium (as given by the X-Ray Data Booklet); Al 2p3/2 at 72.7 eV from the Fermi level in aluminium (as given by Preobrajenski et al., 2021).", "known_errors": "Our lab check was on faces of metals, clean and with atoms or small molecules. r²SCAN missed 19 measured shifts of the substrate's own top atoms by 0.07 eV on average, or 20% of their mean size (RPBE by 0.06 eV and PBEsol by 0.06 eV), and by 0.1 at most, and had the right sign in 15 of the 15 of 0.2 eV or more. It missed 34 binding energies by 0.20 eV on average, or 0.05% (RPBE by 0.26 eV and PBEsol by 0.27 eV), and by 0.7 at most. In a change of those from one species or surface to another it missed by 0.29 eV, or 23% of the changes' mean size. That met our own marks. It had no case like this one, with such a species on this sort of substrate, so these values' errors may be larger. The scale of Ru and Al is set in a metallic crystal, and carries over to other materials less well. On such scales r²SCAN's binding energies of gases were off from measurements by -0.1 to +0.1 eV for Sn, -1.2 to -0.3 eV for Ti, -1.1 to -0.3 eV for Cr, +0.3 to +0.4 eV for Fe and +0.2 to +0.9 eV for Co (at most 0.3%), and no other element was tested. A distance between such a line and another element's has that error too, and shifts between like compounds should be surer. On the molecules by which we chose the PAW files, r²SCAN's shifts differed on average from those of all-electron PySCF, whose whole core relaxes, by 0.18 eV for Si (7%; 6 molecules; 0.11 eV in the final-state part alone), 0.05 eV for C (1%; 10 molecules; 0.03 eV in the final-state part alone), 0.34 eV for Ru (5%; 3 molecules; 0.07 eV in the final-state part alone) and 0.15 eV for Al (6%; 6 molecules; 0.09 eV in the final-state part alone). In tests on Al, Cu or Ru, a line moved by 0.02 eV on average and 0.07 at most with the holes twice as far apart, at the same coverage (6 holes, in PBEsol); by 0.01 eV on average and 0.02 at most with a finer k-mesh (6 holes, in PBEsol); by 0.04 eV on average and 0.14 at most with a cutoff of 600 eV and exact projectors (6 holes, in r²SCAN). At the top of a tall species the holes' distance moved one by 0.11 eV. No thicker slab of a metal was tested. No shift of a surface species from a free molecule was checked against measurements, and such a one also has the error of the face's vacuum level. The lines are for this coverage, and include the field of the species in the other cells. In three PBEsol tests outside metals, a quarter of the coverage moved a line by 0.14 to 0.37 eV, or 14 to 27% of the species' change to the vacuum level. A line also depends on its structure: bonds 0.02 Å shorter moved one molecule's Hf 4f by 0.22 eV.", "substrate": {"about": "Its own lines are of a hole in a supercell of 128 atoms of the bulk crystal, at the slab's calculated lattice. The scales' crystals have lattices of their own, so even a pure metal's line can differ a little from the one that sets its scale.", "binding_energy_eV": {"Ru 3d5/2": {"r²SCAN": 278.67, "RPBE": 278.71, "PBEsol": 278.68}, "Al 2p3/2": {"r²SCAN": 71.62, "RPBE": 71.71, "PBEsol": 71.67}}, "clean_face's_work_function_eV": {"r²SCAN": 4.75, "RPBE": 4.58, "PBEsol": 4.8}, "work_function_with_the_species_in_r²SCAN_eV": 4.35}, "lines": [{"line": "Si 2p3/2", "atom": "Si1", "which_is": "Si in C2H6Si, bonded to 2 C, and to 2 Ru of the surface", "atoms_like_it_with_itself": 1, "bond_lengths_ang": {"C": [1.89, 1.89], "surface Ru": [2.4, 2.43]}, "height_over_the_clean_face's_outermost_heavy_atom_ang": 2.1, "binding_energy_eV": {"r²SCAN": 99.35, "RPBE": 99.41, "PBEsol": 99.46}, "shifts": [{"from": "free SiHMe3's Si bonded to H and 3 C", "eV": {"r²SCAN": -1.87, "RPBE": -1.93, "PBEsol": -1.74}, "initial-state_part_in_r²SCAN_eV": 1.14, "final-state_part_in_r²SCAN_eV": -3.01}], "in_r²SCAN": {"bader_charge_without_and_with_the_hole_e": [1.9, 0.82], "species'_gain_of_bader_electrons_with_the_hole": 1.4, "correction_for_the_hole's_images_already_included_eV": -0.02}}, {"line": "C 1s", "atom": "C2", "which_is": "C in CH3, bonded to 3 H, and to 2 Ru of the surface", "atoms_like_it_with_itself": 1, "bond_lengths_ang": {"H": [1.09, 1.09, 1.18], "surface Ru": [2.2, 2.35]}, "height_over_the_clean_face's_outermost_heavy_atom_ang": 2.0, "binding_energy_eV": {"r²SCAN": 283.74, "RPBE": 283.82, "PBEsol": 283.9}, "shifts": [{"from": "free SiHMe3's C bonded to 3 H and Si", "eV": {"r²SCAN": -1.43, "RPBE": -1.5, "PBEsol": -1.29}, "initial-state_part_in_r²SCAN_eV": 1.85, "final-state_part_in_r²SCAN_eV": -3.28}], "in_r²SCAN": {"bader_charge_without_and_with_the_hole_e": [-0.3, -1.1], "species'_gain_of_bader_electrons_with_the_hole": 0.72, "correction_for_the_hole's_images_already_included_eV": -0.01}}, {"line": "C 1s", "atom": "C3", "which_is": "C in C2H6Si, bonded to 3 H and Si", "atoms_like_it_with_itself": 2, "bond_lengths_ang": {"H": [1.09, 1.09, 1.09], "Si": [1.89]}, "height_over_the_clean_face's_outermost_heavy_atom_ang": 3.3, "binding_energy_eV": {"r²SCAN": 283.51, "RPBE": 283.57, "PBEsol": 283.57}, "shifts": [{"from": "free SiHMe3's C bonded to 3 H and Si", "eV": {"r²SCAN": -1.67, "RPBE": -1.76, "PBEsol": -1.62}, "initial-state_part_in_r²SCAN_eV": 0.56, "final-state_part_in_r²SCAN_eV": -2.23}], "in_r²SCAN": {"bader_charge_without_and_with_the_hole_e": [-0.66, -1.35], "species'_gain_of_bader_electrons_with_the_hole": 0.63, "correction_for_the_hole's_images_already_included_eV": -0.1}}, {"line": "Ru 3d5/2", "atom": "Ru4", "which_is": "surface Ru bonded to H, 6 Al and 4 Ru, and to Si of the species", "atoms_like_it_with_itself": 1, "bond_lengths_ang": {"H": [1.65], "Al": [2.57, 2.57, 2.58, 2.58, 2.67, 2.68], "Ru": [2.98, 3.06, 3.06, 3.06], "species Si": [2.4]}, "height_over_the_clean_face's_outermost_heavy_atom_ang": 0.1, "binding_energy_eV": {"r²SCAN": 279.07, "RPBE": 279.08, "PBEsol": 279.02}, "shifts": [{"from": "the substrate's own line", "eV": {"r²SCAN": 0.4, "RPBE": 0.37, "PBEsol": 0.33}, "initial-state_part_in_r²SCAN_eV": 0.3, "final-state_part_in_r²SCAN_eV": 0.1}], "in_r²SCAN": {"bader_charge_without_and_with_the_hole_e": [-1.84, -1.7], "correction_for_the_hole's_images_already_included_eV": 0.0}}, {"line": "Ru 3d5/2", "atom": "Ru5", "which_is": "surface Ru bonded to 6 Al and 4 Ru, and to C and Si of the species", "atoms_like_it_with_itself": 1, "bond_lengths_ang": {"Al": [2.6, 2.6, 2.61, 2.61, 2.72, 2.79], "Ru": [2.82, 3.06, 3.15, 3.15], "species C": [2.2], "species Si": [2.43]}, "height_over_the_clean_face's_outermost_heavy_atom_ang": 0.2, "binding_energy_eV": {"r²SCAN": 279.09, "RPBE": 279.1, "PBEsol": 279.06}, "shifts": [{"from": "the substrate's own line", "eV": {"r²SCAN": 0.43, "RPBE": 0.39, "PBEsol": 0.37}, "initial-state_part_in_r²SCAN_eV": 0.41, "final-state_part_in_r²SCAN_eV": 0.02}], "in_r²SCAN": {"bader_charge_without_and_with_the_hole_e": [-1.49, -1.41], "correction_for_the_hole's_images_already_included_eV": 0.0}}, {"line": "Ru 3d5/2", "atom": "Ru6", "which_is": "surface Ru bonded to H, 6 Al and 4 Ru, and to C of the species", "atoms_like_it_with_itself": 1, "bond_lengths_ang": {"H": [1.85], "Al": [2.57, 2.58, 2.58, 2.59, 2.59, 2.68], "Ru": [2.82, 3.04, 3.04, 3.07], "species C": [2.35]}, "height_over_the_clean_face's_outermost_heavy_atom_ang": 0.1, "binding_energy_eV": {"r²SCAN": 278.8, "RPBE": 278.83, "PBEsol": 278.81}, "shifts": [{"from": "the substrate's own line", "eV": {"r²SCAN": 0.14, "RPBE": 0.12, "PBEsol": 0.12}, "initial-state_part_in_r²SCAN_eV": 0.22, "final-state_part_in_r²SCAN_eV": -0.08}], "in_r²SCAN": {"bader_charge_without_and_with_the_hole_e": [-1.62, -1.49], "correction_for_the_hole's_images_already_included_eV": 0.0}}], "agreement_of_the_functionals": {"shifts_whose_sign_they_agree_on": 6, "shifts_whose_sign_they_disagree_on": 0, "their_mean_span": "0.11 eV, or 12% of the shifts' mean size"}, "clean_face's_top_atoms'_binding_energies_in_r²SCAN_eV": ["Ru bonded to 6 Al and 4 Ru, 0.0 Å deep: 278.53", "Ru bonded to 8 Al and 6 Ru, 2.1 Å deep: 278.81"], "structure": {"about": "In Å, with z along the outward normal. The atoms with lines are numbered, and the rest of the species and the slab's nearest atoms follow.", "cell_ang": [[11.907, 0.0, 0.0], [-5.954, 8.42, 0.0], [0.0, 0.0, 21.0]], "atoms": ["Si1 0.00 0.00 0.00", "C2 3.00 -0.01 -0.11", "C3 0.03 1.46 1.20", "Ru4 -1.44 0.01 -1.92", "Ru5 1.61 0.00 -1.81", "Ru6 4.43 0.00 -1.97", "C 0.00 -1.46 1.20", "H -0.88 -1.39 1.85", "H 0.89 -1.42 1.84", "H -0.02 -2.44 0.71", "H -0.86 1.41 1.85", "H 0.03 2.44 0.71", "H 0.91 1.40 1.85", "H 2.83 0.88 0.52", "H 2.82 -0.89 0.51", "H 4.17 -0.01 -0.14", "H -1.86 0.01 -0.32", "Al 3.04 0.00 -4.13", "Al -2.91 -2.10 -2.05", "Al -2.92 2.10 -2.05", "Al 0.08 2.08 -2.09", "Al 5.98 -2.06 -2.05", "Al 5.98 2.06 -2.05", "Al 0.08 -2.08 -2.09", "Al 3.02 -2.18 -2.11", "Al 3.02 2.17 -2.11", "Al 0.06 0.00 -4.13", "Al 6.00 0.00 -4.14", "Al -2.92 0.00 -4.15", "Ru -4.42 0.00 -2.08", "Ru 4.52 -2.10 -4.17", "Ru 4.52 2.10 -4.17", "Ru -1.43 -2.10 -4.15", "Ru -1.43 2.10 -4.15", "Ru 1.54 -2.09 -4.16", "Ru 1.54 2.09 -4.16", "Ru 4.54 4.22 -2.08"]}, "run_times": ["the ground state of a slab in VASP, in PBEsol and then RPBE and then r²SCAN (78 atoms): 1,312 s on 16 vCPUs (AMD EPYC).", "a core hole of a slab in VASP, in PBEsol and then RPBE and then r²SCAN, 6 runs (78 atoms): 940 to 2,027 s each on 16 vCPUs (AMD EPYC, Intel Xeon)."]}